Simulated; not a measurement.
{"step": "CH2CO* → CH2C* + O*", "face": "Pt(111)", "about": "Part of a network of reactions for the thermal atomic layer deposition of Pt on itself. The slab was cut from the crystal at rev-vdW-DF2's lattice (a = 3.954 Å), and is 6.8 Å thick, with its lowest 50% of atoms held. In rev-vdW-DF2's tests of this slab with Cl, CO and an adatom, a finer k-mesh than the energies' moved an energy of adsorption by up to 0.02 eV (1.5%), a wider cell (where the site was the same) by 0.03 eV (1.7%), and more held layers by 0.04 eV (2.7%), where the percentages are of those energies' mean size.", "method": "Plane-wave PAW DFT in our DFT code. rev-vdW-DF2 made the structures and vibrations, from starts that learned potentials proposed, and r²SCAN+rVV10, optB88-vdW and RPBE are single points on those structures. optB88-vdW is close kin to rev-vdW-DF2, so their agreement shows little, and RPBE has no dispersion, so it binds large fragments too weakly. A star marks what is adsorbed. Each fragment is alone in its cell on a clean face, where a film that grows is crowded and rough. Energies are electronic, with no zero-point energy unless they say so. The slab is Pt76, with its lowest 38 atoms held, in a cell of 1.29 nm² by 22.5 Å, with a dipole correction. Its k-mesh is 2×2 shifted for structures and 3×3 shifted for energies, which are extrapolated from a Gaussian smearing of 0.2 eV. Each energy had a search for lower electronic states. rev-vdW-DF2's also tested for a magnet, and the other methods have spin only where it found one. Wavenumbers are with the slab held still, so by the reduced mass the stretch of a bond to one of its atoms is too low, by up to about half where that atom is much the lighter. Reactants and products are each at their lowest found, and apart, from runs that aren't among those timed here. Free molecules and solids were relaxed in rev-vdW-DF2 too, in cells and meshes of their own, and each method has one cutoff for them and the slab. Atoms count as bonded within 1.22 times the sum of their covalent radii plus 0.1 Å, and hollows of different stacking aren't told apart.", "search": "The learned potential PET-MAD began 18 scans and 40 guesses with the bonds half made, and refined the lowest, which it also tried at 24 other places. Another learned potential climbed from 32 copies of the lowest tops. DFT tried 2 of the lowest paths, and a lower one may exist. Moves between sites and conformers are taken to be faster than the step. One calculator jumped between all these structures, which is the likely cause of any warning on its trajectory's energy.", "known_errors": ["Against 15 barriers of small molecules on Ru, Rh, Ir and NiAl, derived from measurements (three are those of functionals that match molecular beams, one of them RPBE), the mean absolute error was 0.41 eV (46% of the mean size) in rev-vdW-DF2, 0.50 (55%) in r²SCAN+rVV10, 0.35 (39%) in optB88-vdW and 0.16 (18%) in RPBE. On average rev-vdW-DF2 put the 7 from the gas 0.56 eV (77%) too low, the 5 splittings on the surface 0.29 eV (31%) too low and the 3 recombinations 0.28 eV (22%) too high. In rev-vdW-DF2, 29 differences between them of over 0.2 eV (0.87 on average) were 58% off, and 86% had the right sign. So rev-vdW-DF2 missed our pass mark (0.2 eV and 25%, with differences under 50% off and 85% right in sign). RPBE met it. Trends between faces are barely tested. No measured case had a halogen, a precursor or a large ligand, or was on Mo or a silicide.", "A random 162 steps were searched again on PET-MAD alone, about three times as hard and from another seed. In rev-vdW-DF2 its top was over 0.1 eV lower (about 14% of a typical barrier) in 24, and that much higher in 11. Only 10 of the lower ones were converged saddles that lead to the products, and those were at most 0.5 eV lower.", "As a test of the program alone, VASP made r²SCAN+rVV10 single points on the same structures for 1099 steps of smaller fragments without spin. Its barriers differed from our DFT code's by a mean 0.004 eV (0.6% of their mean size), and by at most 0.03."], "outcome": "The top is a saddle that was converged on DFT's forces, with a negative curvature along its mode. DFT relaxations from its two sides gave the structures before and after it. Those could stop at 0.05 eV/Å, so either may be a shelf and no true minimum.", "top_above_the_reactants_eV": {"rev-vdW-DF2": 2.19, "r²SCAN+rVV10": 2.13, "optB88-vdW": 2.29, "RPBE": 2.53, "range": "0.40 eV, 18% of their mean size (0.16 eV without RPBE)"}, "top_above_the_free_molecule_eV": {"rev-vdW-DF2": 0.33, "r²SCAN+rVV10": 0.02, "optB88-vdW": 0.47, "RPBE": 1.44, "range": "1.42 eV, 251% of their mean size (0.45 eV without RPBE)", "signs": "too near zero to tell"}, "reaction_energy_eV": {"rev-vdW-DF2": 0.66, "r²SCAN+rVV10": 0.37, "optB88-vdW": 0.77, "RPBE": 1.06, "range": "0.69 eV, 97% of their mean size (0.40 eV without RPBE)", "signs": "agree"}, "rates": {"about": "By transition-state theory, at kT/h over the highest in free energy of the top and the two sides, with no tunnelling, diffusion or count of equivalent paths. Where two fragments meet, a constant is per site, and is to be multiplied by both coverages. The adsorbate's atoms vibrate harmonically on a rigid slab, with imaginary modes and those under 50 cm⁻¹ raised to that, which understates the entropy of what is loosely bound.", "°C": [200, 300, 400], "forward": {"rev-vdW-DF2_zero_point_change_to_the_top_eV": -0.06, "rev-vdW-DF2_prefactor_over_the_top_at_300_°C_per_s": "1.1e+12", "log10_rate_constant_per_s": {"rev-vdW-DF2": [-10.7, -6.7, -3.9], "r²SCAN+rVV10": [-10.1, -6.2, -3.5], "optB88-vdW": [-11.8, -7.6, -4.7], "RPBE": [-14.4, -9.7, -6.5], "range": [4.3, 3.5, 3.0], "range_without_RPBE": [1.7, 1.4, 1.2]}}, "backward": {"rev-vdW-DF2_zero_point_change_to_the_top_eV": -0.03, "rev-vdW-DF2_prefactor_over_the_top_at_300_°C_per_s": "9.0e+12", "log10_rate_constant_per_s": {"rev-vdW-DF2": [-3.0, -0.2, 1.8], "r²SCAN+rVV10": [-5.5, -2.2, 0.1], "optB88-vdW": [-3.0, -0.2, 1.8], "RPBE": [-2.4, 0.3, 2.2], "range": [3.1, 2.5, 2.1], "range_without_RPBE": [2.5, 2.0, 1.7]}}, "from_the_gas": {"about": "Of an ideal gas that is trapped at every collision, and then either leaves or takes this step, on 15 sites a nm².", "collisions_per_site_and_s_at_10_Pa": [12000.0, 11000.0, 10000.0], "log10_chance_per_collision": {"rev-vdW-DF2": [-9.2, -8.4, -7.9], "r²SCAN+rVV10": [-5.8, -5.6, -5.5], "optB88-vdW": [-10.6, -9.6, -8.9], "RPBE": [-21.0, -18.2, -16.2], "range": [15.2, 12.6, 10.7], "range_without_RPBE": [4.8, 4.0, 3.4]}}}, "in_rev-vdW-DF2": {"apart": {"CH2CO*": "C to 1 Pt (×2)", "CH2C*": "C to 3 Pt; C to 1 Pt", "O*": "O to 3 Pt"}, "along_the_path": {"before": {"eV_against_the_top_on_the_structures_mesh": -2.19, "parting_C4–O5_Å": 1.2, "bonded": "C to 1 Pt (×2)"}, "top": {"eV_against_the_top_on_the_structures_mesh": 0.0, "parting_C4–O5_Å": 1.92, "bonded": "C to 1 Pt; C to 3 Pt; O to 2 Pt"}, "after": {"eV_against_the_top_on_the_structures_mesh": -1.29, "parting_C4–O5_Å": 3.01, "bonded": "C to 1 Pt; C to 3 Pt; O to 3 Pt"}}, "at_the_top": {"bonds_to_the_slab_Å": {"C1–Pt(s)": [2.17], "C4–Pt(s)": [1.95, 2.03, 2.31], "O5–Pt(s)": [2.04, 2.1]}, "own_bonds_Å": {"C1–H2": 1.09, "C1–H3": 1.09, "C1–C4": 1.42}, "bader_charge_e": -0.6, "bader_charges_e": {"C1": -0.04, "H2": 0.08, "H3": 0.08, "C4": -0.09, "O5": -0.63}, "work_function_eV": {"clean": 5.95, "with_it": 5.68}, "d_band_centre_of_the_bonded_atoms_when_clean_eV": -2.18, "largest_move_of_a_slab_atom_Å": 0.24, "wavenumbers_cm-1": "436i 220 245 295 377 436 453 532 710 937 980 1209 1399 2999 3083", "structure_Å": "C1 0.00 0.00 2.11; H2 0.18 0.93 2.66; H3 0.26 -0.91 2.66; C4 -1.09 -0.04 1.20; O5 -2.69 -1.04 1.57; Pt(s) 0.97 0.10 0.17; Pt(s) -1.39 -1.69 0.05; Pt(s) -1.79 1.35 0.02; Pt(s) -3.98 -0.37 0.13"}}, "notes": ["No barrier was sought between the gas and its adsorbed state."], "run_times": ["a search for a fragment's poses with the learned potential PET-MAD (81 atoms): 459 s on 16 vCPUs (Intel Xeon).", "a search for a step's saddles with the learned potential PET-MAD (81 atoms): 732 s on 16 vCPUs (Intel Xeon).", "rev-vdW-DF2 search for a saddle and its ends in our DFT code, with the learned potential PET-MAD choosing the steps (81 atoms): 1,416 s on 16 vCPUs (Intel Xeon).", "rev-vdW-DF2 relaxation of a slab in our DFT code (76 atoms): 85 s on 16 vCPUs (Intel Xeon).", "rev-vdW-DF2 single point on a slab in our DFT code, with a search for lower electronic states, 3 runs (76 to 81 atoms): 46 to 552 s each on 16 vCPUs (AMD EPYC, Intel Xeon).", "r²SCAN+rVV10 single point on a slab in our DFT code, with a search for lower electronic states, 2 runs (76 to 81 atoms): 208 to 336 s each on 16 vCPUs (AMD EPYC, Intel Xeon).", "optB88-vdW single point on a slab in our DFT code, with a search for lower electronic states, 2 runs (76 to 81 atoms): 71 to 115 s each on 16 vCPUs (AMD EPYC).", "RPBE single point on a slab in our DFT code, with a search for lower electronic states, 2 runs (76 to 81 atoms): 78 to 179 s each on 16 vCPUs (AMD EPYC, Intel Xeon).", "searches for saddles and their ends with a learned potential, and not DFT (81 atoms): 21 s on one shared H100.", "rev-vdW-DF2 force constants of an adsorbate by finite differences in our DFT code (81 atoms): 570 s on 16 vCPUs (AMD EPYC)."]}